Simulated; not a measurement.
{"step": "CNH2* → NH2* + C*", "face": "Al₃Ti(110)", "about": "Part of a network of reactions for the thermal atomic layer deposition of Al3Ti on itself. The slab was cut from the crystal at rev-vdW-DF2's lattice (a = 3.833, c = 8.610 Å), and is 8.1 Å thick, with its lowest 57% of atoms held and Al outermost. In rev-vdW-DF2 it had the lowest surface energy of 23 endings of 9 low-index faces that aren't polar, each in its smallest cell, at chemical potentials midway between those of the film's equilibria with its two neighbouring solids. In rev-vdW-DF2's tests of this slab with Cl, CO and an adatom, a finer k-mesh than the energies' moved an energy of adsorption by up to 0.03 eV (1.9%), a wider cell (where the site was the same) by 0.007 eV (0.5%), and more held layers by 0.07 eV (4.5%), where the percentages are of those energies' mean size.", "method": "Plane-wave PAW DFT in our DFT code. rev-vdW-DF2 made the structures and vibrations, from starts that learned potentials proposed, and r²SCAN+rVV10, optB88-vdW and RPBE are single points on those structures. optB88-vdW is close kin to rev-vdW-DF2, so their agreement shows little, and RPBE has no dispersion, so it binds large fragments too weakly. A star marks what is adsorbed. Each fragment is alone in its cell on a clean face, where a film that grows is crowded and rough. Energies are electronic, with no zero-point energy unless they say so. The slab is Al66Ti18, with its lowest 48 atoms held, in a cell of 1.40 nm² by 25 Å, with a dipole correction. Its k-mesh is 2×2 shifted for structures and 3×3 shifted for energies, which are extrapolated from a Gaussian smearing of 0.2 eV. Each energy had a search for lower electronic states. rev-vdW-DF2's also tested for a magnet, and the other methods have spin only where it found one. Wavenumbers are with the slab held still, so by the reduced mass the stretch of a bond to one of its atoms is too low, by up to about half where that atom is much the lighter. Reactants and products are each at their lowest found, and apart, from runs that aren't among those timed here. Atoms count as bonded within 1.22 times the sum of their covalent radii plus 0.1 Å, and hollows of different stacking aren't told apart.", "search": "The learned potential PET-MAD began 18 scans and 40 guesses with the bonds half made, and refined the lowest, which it also tried at 24 other places. Another learned potential climbed from 32 copies of the lowest tops. DFT tried 2 of the lowest paths, and a lower one may exist. Moves between sites and conformers are taken to be faster than the step. One calculator jumped between all these structures, which is the likely cause of any warning on its trajectory's energy.", "known_errors": ["Against 15 barriers of small molecules on Ru, Rh, Ir and NiAl, derived from measurements (three are those of functionals that match molecular beams, one of them RPBE), the mean absolute error was 0.41 eV (46% of the mean size) in rev-vdW-DF2, 0.50 (55%) in r²SCAN+rVV10, 0.35 (39%) in optB88-vdW and 0.16 (18%) in RPBE. On average rev-vdW-DF2 put the 7 from the gas 0.56 eV (77%) too low, the 5 splittings on the surface 0.29 eV (31%) too low and the 3 recombinations 0.28 eV (22%) too high. In rev-vdW-DF2, 29 differences between them of over 0.2 eV (0.87 on average) were 58% off, and 86% had the right sign. So rev-vdW-DF2 missed our pass mark (0.2 eV and 25%, with differences under 50% off and 85% right in sign). RPBE met it. Trends between faces are barely tested. No measured case had a halogen, a precursor or a large ligand, or was on Mo or a silicide.", "A random 162 steps were searched again on PET-MAD alone, about three times as hard and from another seed. In rev-vdW-DF2 its top was over 0.1 eV lower (about 14% of a typical barrier) in 24, and that much higher in 11. Only 10 of the lower ones were converged saddles that lead to the products, and those were at most 0.5 eV lower.", "As a test of the program alone, VASP made r²SCAN+rVV10 single points on the same structures for 1099 steps of smaller fragments without spin. Its barriers differed from our DFT code's by a mean 0.004 eV (0.6% of their mean size), and by at most 0.03."], "outcome": "The top is a saddle that was converged on DFT's forces, with a negative curvature along its mode. DFT relaxations from its two sides gave the structures before and after it. Those could stop at 0.05 eV/Å, so either may be a shelf and no true minimum.", "top_above_the_reactants_eV": {"rev-vdW-DF2": 0.91, "r²SCAN+rVV10": 0.99, "optB88-vdW": 0.82, "RPBE": 0.87, "range": "0.17 eV, 19% of their mean size (0.17 eV without RPBE)"}, "reaction_energy_eV": {"rev-vdW-DF2": -0.58, "r²SCAN+rVV10": -0.67, "optB88-vdW": -0.68, "RPBE": -0.62, "range": "0.10 eV, 16% of their mean size (0.10 eV without RPBE)", "signs": "agree"}, "rates": {"about": "By transition-state theory, at kT/h over the highest in free energy of the top and the two sides, with no tunnelling, diffusion or count of equivalent paths. Where two fragments meet, a constant is per site, and is to be multiplied by both coverages. The adsorbate's atoms vibrate harmonically on a rigid slab, with imaginary modes and those under 50 cm⁻¹ raised to that, which understates the entropy of what is loosely bound.", "°C": [200, 300, 400], "forward": {"rev-vdW-DF2_zero_point_change_to_the_top_eV": -0.08, "rev-vdW-DF2_prefactor_over_the_top_at_300_°C_per_s": "1.2e+13", "log10_rate_constant_per_s": {"rev-vdW-DF2": [4.2, 5.8, 6.9], "r²SCAN+rVV10": [3.3, 5.1, 6.4], "optB88-vdW": [5.1, 6.5, 7.6], "RPBE": [4.6, 6.2, 7.3], "range": [1.8, 1.4, 1.2], "range_without_RPBE": [1.8, 1.4, 1.2]}}, "backward": {"rev-vdW-DF2_zero_point_change_to_the_top_eV": -0.04, "rev-vdW-DF2_prefactor_over_the_top_at_300_°C_per_s": "8.9e+12", "log10_rate_constant_per_s": {"rev-vdW-DF2": [-2.5, 0.2, 2.1], "r²SCAN+rVV10": [-4.4, -1.3, 0.9], "optB88-vdW": [-2.8, 0.0, 2.0], "RPBE": [-2.6, 0.2, 2.1], "range": [1.9, 1.5, 1.2], "range_without_RPBE": [1.9, 1.5, 1.2]}}}, "in_rev-vdW-DF2": {"apart": {"CNH2*": "C to 3 Al and 1 Ti; N to 1 Al", "C*": "C to 3 Al and 1 Ti", "NH2*": "N to 2 Al"}, "along_the_path": {"before": {"eV_against_the_top_on_the_structures_mesh": -0.89, "parting_C1–N2_Å": 1.47, "bonded": "C to 3 Al and 1 Ti; N to 1 Al"}, "top": {"eV_against_the_top_on_the_structures_mesh": 0.0, "parting_C1–N2_Å": 2.15, "bonded": "C to 3 Al and 1 Ti; N to 1 Al"}, "after": {"eV_against_the_top_on_the_structures_mesh": -1.94, "parting_C1–N2_Å": 3.05, "bonded": "C to 3 Al and 1 Ti; N to 2 Al"}}, "at_the_top": {"bonds_to_the_slab_Å": {"C1–Ti(s)": [1.98], "C1–Al(s)": [2.0, 2.0, 2.18], "N2–Al(s)": [1.88]}, "own_bonds_Å": {"N2–H3": 1.02, "N2–H4": 1.02}, "bader_charge_e": -2.58, "bader_charges_e": {"C1": -2.06, "N2": -1.24, "H3": 0.36, "H4": 0.36}, "work_function_eV": {"clean": 4.3, "with_it": 4.07}, "d_band_centre_of_the_bonded_atoms_when_clean_eV": 1.23, "largest_move_of_a_slab_atom_Å": 0.27, "wavenumbers_cm-1": "322i 137 351 456 486 504 567 590 628 1493 3374 3488", "structure_Å": "C1 0.00 0.00 0.12; N2 0.00 -1.25 1.87; H3 -0.81 -1.12 2.49; H4 0.82 -0.80 2.28; Ti(s) 1.40 -0.17 -1.26; Al(s) -1.47 -0.15 -1.22; Al(s) 0.04 -2.18 0.24; Al(s) 0.03 2.00 0.11"}}, "notes_on_the_results": {"doubts": ["The minimum just after the top lies 0.45 eV below the products apart, so the way back from there is that much higher."]}, "run_times": ["a search for a fragment's poses with the learned potential PET-MAD (88 atoms): 167 s on 16 vCPUs (AMD EPYC).", "a search for a step's saddles with the learned potential PET-MAD (88 atoms): 1,366 s on 16 vCPUs (AMD EPYC).", "rev-vdW-DF2 search for a saddle and its ends in our DFT code, with the learned potential PET-MAD choosing the steps (88 atoms): 416 s on 16 vCPUs (AMD EPYC).", "rev-vdW-DF2 relaxation of a slab in our DFT code (84 atoms): 22 s on 16 vCPUs (AMD EPYC).", "rev-vdW-DF2 single point on a slab in our DFT code, with a search for lower electronic states, 3 runs (84 to 88 atoms): 16 to 638 s each on 16 vCPUs (AMD EPYC, Intel Xeon).", "r²SCAN+rVV10 single point on a slab in our DFT code, with a search for lower electronic states, 2 runs (84 to 88 atoms): 87 to 188 s each on 16 vCPUs (AMD EPYC, Intel Xeon).", "optB88-vdW single point on a slab in our DFT code, with a search for lower electronic states, 2 runs (84 to 88 atoms): 23 to 42 s each on 16 vCPUs (AMD EPYC).", "RPBE single point on a slab in our DFT code, with a search for lower electronic states, 2 runs (84 to 88 atoms): 21 to 44 s each on 16 vCPUs (AMD EPYC).", "searches for saddles and their ends with a learned potential, and not DFT (88 atoms): 6 s on one shared H100.", "rev-vdW-DF2 force constants of an adsorbate by finite differences in our DFT code (88 atoms): 320 s on 16 vCPUs (AMD EPYC)."]}